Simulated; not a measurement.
{"formula": "Rh3PdGa4", "space_group": "Pmmm", "property": "optical response and colour of a metal", "method": {"name": "r²SCAN", "program": "dft", "known_error": "In our tests on 21 metals, its reflectance near 633 nm missed the measured one by 4 percentage points in the median, but by 19 to 28 in copper, TiN and AuAl₂, and in an earlier test by 38 in VN."}, "notes": ["The spectrum is that of independent particles, without local fields or spin–orbit coupling. The free electrons' damping isn't calculated, but taken as 0.1 eV. The transitions between bands are smeared by 0.1 eV, and their lifetimes, which would smooth peaks and dips, are left out.", "A reflectance is a flat surface's at normal incidence, and the colour is that of its mirror reflection in daylight. They and ε are means over polarisations. The film is free-standing and has that mean ε, and the sunlight is AM1.5G. The sphere is far smaller than the wavelength, and a value for a range is a mean over photon energy.", "The lowest plasmon is taken as the first energy at which ε₁ rises through zero with an ε₂ under 2, or under 5 if that zero is sharp. The strongest peak of energy loss can lie far higher. Over 8 eV ε₁ often grazes zero, so the plasmon can be many eV wide, and another zero could have counted. Its energy hasn't been tested against measurement."], "structure": {"cell": {"a": 2.955, "b": 4.317, "c": 8.652}, "sites": [["Rh", "1a", 0, 0, 0], ["Rh", "2r", 0, 0.5, 0.2494], ["Pd", "1c", 0, 0, 0.5], ["Ga", "1f", 0.5, 0.5, 0], ["Ga", "1h", 0.5, 0.5, 0.5], ["Ga", "2s", 0.5, 0, 0.245]], "relaxed_in": "r²SCAN", "starting_structure": "a calculated one from the Alexandria database"}, "values": {"unscreened_plasma_energy_of_free_electrons_eV": 5.16, "least_unscreened_plasma_energy_over_polarisations_eV": 4.89, "polarisation_of_plasmon_and_onset": "along b", "lowest_plasmon_eV": 19.4, "interband_onset_eV": null, "reflectance_percent": {"450 nm": 43, "550 nm": 44, "633 nm": 47, "650 nm": 48}, "permittivity_at_633_nm": {"ε1": 0.2, "ε2": 12}, "interband_ε2": {"0.5 eV": 42, "0.75 eV": 39, "1 eV": 25, "1.25 eV": 19, "1.5 eV": 15, "2 eV": 12, "3 eV": 11, "5 eV": 5.2}, "colour_CIELAB": {"L*": 73, "a*": 1, "b*": 2, "C*": 2}, "sunlight_absorbed_by_an_opaque_piece_percent": 43, "daylight_through_a_10_nm_film_percent": 34, "width_of_hyperbolic_range_eV": 0.0, "absorption_of_a_small_sphere_in_water_um2_per_um3": {"400 to 700 nm": 19, "700 to 1350 nm": 7.1}, "mean_interband_ε2_from_800_to_2500_nm": 27}, "ground_state": {"method": "r²SCAN", "program": "dft", "energy_above_hull_meV_per_atom": 51, "magnetic_order": "none"}, "notes_on_the_results": {"notes": ["The free electrons' plasma energy is 5.16 eV (4.9 along a, 5.5 along b and 5.1 along c). The plasmon is given for light polarised along b, where the crystal conducts best. That polarisation's ε₁ first rises through zero at 2.14 eV, but with an ε₂ of 10 that is too damped to count as a plasmon. The lowest zero that is sharp, or has little loss, is the plasmon at 19.40 eV.", "Up to 8 eV, the mean ε₂ of the transitions between bands has a local peak of 11 at 6.0 eV. For light polarised along b, the ε₂ of the transitions between bands is already over 1 at 0.3 eV, the lowest energy that is looked at, so no onset is given. A clear window, in which it stays under 1 just above the plasmon, is looked for only where the plasmon lies under 5 eV.", "At 633 nm, by axis, ε is 5.3 + 14i along a, −2.9 + 10i along b and −1.8 + 12i along c. Depending on the polarisation, it reflects 44% along a, 50% along b and 48% along c, a contrast of 6 points.", "Between 0.5 and 5 eV, a small sphere of it in water absorbs with its most prominent peak at 4.32 eV, where its cross-section for each volume is 49 μm² per μm³ and ε is 0.68 + 6.3i for the polarisation that absorbs most. The sphere's plasmon needs ε₁ near −3.5 and a small ε₂.", "From 1.63 eV to 2.60 eV, ε₁ is negative for one polarisation and positive for another, and that is the widest of several such stretches. But to count as hyperbolic it has to be larger in size than ε₂ in both, and no such range is 0.05 eV wide. Within that stretch it comes nearest at 1.89 eV, where ε is 5.0 + 14i along a, −4.1 + 11i along b and −2.9 + 12i along c."]}, "run_times": {"this_property": ["r²SCAN single point with independent-particle optics (8 atoms, 560 k-points, 280-point k-mesh for the optics, 117 bands, k·p interpolation between the k-points): 88 s on 4 vCPUs (AMD EPYC)."]}}